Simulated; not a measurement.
{"title": "Dissociative adsorption, on Ru(0001), with a quarter layer of O in hcp hollows (2×2): ZnEt₂ dissociates at its bond to Et", "sort": "dissociative adsorption", "process": "Steps of this sort occur in chemical vapour and atomic layer deposition. These molecules and this surface are one of many combinations that were calculated for comparison, and need not be a working process.", "equation": "ZnEt₂ → ZnEt* + Et*", "notation": "A star marks what is bound to the surface. Et is ethyl.", "surface": "Ru(0001), with a quarter layer of O in hcp hollows (2×2)", "molecules": ["ZnEt₂, diethylzinc (DEZ)"], "series": [{"series": "on several surfaces: ZnEt₂ dissociates at its bond to Et", "what_changes": "the surface", "here": "Ru(0001), with a quarter layer of O in hcp hollows (2×2)"}], "method": {"slab": "The slab was cut from the bulk crystal, with 4 atomic layers. The lowest 2 are held at the bulk's places. The cell has r²SCAN+rVV10's own lattice constants. For this record DFT relaxed all but the 32 held atoms of the slab's 68 (Ru₆₄O₄), in a periodic cell of 10.79 by 10.79 Å at 120° (1.01 nm²) that is 25 Å high.", "dft": "Plane-wave PAW DFT in our DFT code, with a cutoff of 540 eV (around which the plane waves fade out), a 3×3 mesh of k-points shifted from Γ by 0.5 and 0.5 of a step, Gaussian smearing of 0.2 eV and a dipole correction. Each gas is one molecule in a box, at the same cutoff. Structures were converged on r²SCAN+rVV10's own forces, to 0.03 eV/Å unless a doubt says otherwise, by our optimiser, in which a learned potential only chooses the next point. Each energy is then a single point with a search for lower electronic states, magnetic ones included. The values in rev-vdW-DF2 and RPBE are such single points on r²SCAN+rVV10's structures, and not those methods' own minima or saddles. RPBE has no dispersion term, so can put a state that dispersion binds, as it does a large adsorbed molecule, far too high.", "search": "Paths were searched with the potential PET-MAD (PET-MAD-S 1.6, learned from r²SCAN without spin), with D3(BJ) added. From 16 choices of reacting atoms it relaxed 160 poses with the bonds half made, tried to climb from 32 of them to saddles, and drove the bonds from 20 other starts, and found 14 paths, repeats included. The choices were of these sorts: with the molecule's Zn brought to an O atom bonded to three Ru, and its C to a Ru atom bonded to nine Ru; with the molecule's Zn brought to an O atom bonded to three Ru, and its C to a Ru atom bonded to one O and nine Ru; over one Ru atom; with the molecule's Zn brought to a Ru atom bonded to one O and nine Ru, and its C to a Ru atom bonded to nine Ru; with the molecule's Zn brought to a Ru atom bonded to nine Ru, and its C to a Ru atom bonded to one O and nine Ru; with the molecule's Zn brought to a Ru atom bonded to one O and nine Ru, and its C to a Ru atom bonded to one O and nine Ru. A second learned potential made 184 further searches for saddles and relaxed 200 poses of the adsorbed gas. One of the lowest paths was then tried in DFT. A lower path, or another reaction altogether, may exist. Any barrier between the gas and the path's start wasn't searched for in DFT.", "zero_point_terms": "They are harmonic, from the vibrations of 16 atoms at and around the reacting bonds, with all the others held. Each is for r²SCAN+rVV10's own states, and needn't suit a method whose value is between others."}, "known_errors": ["This sort of step missed our check against measurements. Against 10 barriers from the gas to the dissociation of H₂, CH₄ and NH₃ on elemental metals, derived from experiments, r²SCAN+rVV10 was off by 0.34 eV on average (55% of their mean size), and too low in 9. Of 24 differences over 0.3 eV between those cases, r²SCAN+rVV10 had the right sign in 24, and was off by 0.26 eV (35%) on average. Most of the references are for a rigid face, where ours relaxes. That of H₂ on Ru is on the way in from the gas, where ours is a later saddle. No precursor was checked.", "In 97 random steps of this kind, searched with one potential, a second search with twice the tries found a path more than 0.1 eV lower, or one with no barrier, in 16, where barriers averaged 0.9 eV. Three slower ones hadn't ended, and neither search can find a mechanism that wasn't among its routes.", "On our structures, mostly of non-metals, VASP's single points repeated 133 of r²SCAN+rVV10's barriers to 0.008 eV on average (1% of their mean size), and 159 reaction energies to 0.012 eV (1%). A finer k-mesh moved such values by under 0.01 eV on average (under 1%), and by 0.17 eV at most.", "Energies are electronic ones, extrapolated to no smearing, with no zero-point, thermal or entropy terms and no spin–orbit coupling. They hold for this slab and coverage, and the slab's size wasn't varied for this case."], "doubts": ["Some of these results are doubtful; see the notes after them."], "reacting_bonds": {"site_and_mechanism": "over one Ru atom (as the search began, since a pair that it drew together doesn't meet on the path)", "bonds_to_break": ["Zn69–C78"], "pairs_that_the_search_drew_together": ["Zn69–Ru64", "C78–Ru64"]}, "outcome": "No barrier was found along this path. DFT followed it downhill to the reacted state. It starts 0.61 eV below the reactants apart, with the gas's nearest atom 2.6 Å from one of the surface's. The gas can also stay whole, as the adsorbed complex, and the barrier from that is unknown.", "values": [{"quantity": "barrier from the path's start to its end", "definition": "No saddle was found, in r²SCAN+rVV10. The other methods didn't test that.", "eV": {"r²SCAN+rVV10": 0.0}}, {"quantity": "adsorption energy", "definition": "The energy of the adsorbed complex less that of the reactants apart. It's negative where the gas binds, before it reacts. Only places near the reacting sites were searched.", "eV": {"r²SCAN+rVV10": -1.51, "rev-vdW-DF2": -1.12, "RPBE": 0.39}, "agreement": "The slab's 2 methods with dispersion agree on the sign, and span 0.39 eV, or 26% of r²SCAN+rVV10's value. RPBE, without dispersion, has the opposite sign to r²SCAN+rVV10.", "zero_point_term_to_add_eV": {"r²SCAN+rVV10": -0.03}}, {"quantity": "reaction energy", "definition": "The energy of the path's end less that of the reactants apart. It's negative where the step releases energy. The product is the minimum in which this path ends, and may not be the lowest.", "eV": {"r²SCAN+rVV10": -2.12, "rev-vdW-DF2": -1.85, "RPBE": -0.43}, "agreement": "The slab's 2 methods with dispersion agree on the sign, and span 0.27 eV, or 13% of r²SCAN+rVV10's value. RPBE, without dispersion, has the same sign as r²SCAN+rVV10.", "zero_point_term_to_add_eV": {"r²SCAN+rVV10": 0.01}}, {"quantity": "reaction energy to the lowest product found", "definition": "The same equation's energy, to the lowest product of a separate search over sites and conformers, which a learned potential proposed and DFT relaxed. No path to that product was calculated. This case's series take this value. Its route or site, before it relaxed: with the molecule's Zn brought to a Ru atom bonded to nine Ru, and its C to a Ru atom bonded to one O and nine Ru. In it Zn69 is bonded to C78, Ru58, Ru59 and Ru63; C71 is bonded to H75, H76, C70, Ru52 and Ru49. It's the lower of the two in r²SCAN+rVV10, but in RPBE the product of the plain reaction energy lies lower.", "eV": {"r²SCAN+rVV10": -2.19, "rev-vdW-DF2": -1.84, "RPBE": -0.31}, "agreement": "The slab's 2 methods with dispersion agree on the sign, and span 0.35 eV, or 16% of r²SCAN+rVV10's value. RPBE, without dispersion, has the same sign as r²SCAN+rVV10."}], "states": {"about": "All of these are r²SCAN+rVV10's, unless a key names another method. An atom's number is its place in the cell, and a bonded neighbour is any atom within about 1.3 times the sum of the covalent radii, which at a saddle can be a mere contact. Energies count from the surface before the step, with any arriving gas far away. Where a molecule has no bound empty level, its LUMO is a state of its box. A d band's centre is taken from 10 eV below the Fermi level to 5 eV above. The dipole is the whole cell's, and is positive where its positive end is on top.", "in_order": [{"state": "the surface before the step", "is": "a minimum", "bonded_neighbours_Å": {"Ru64": "9 Ru at 2.55 to 2.70"}, "bader_charges_e": {"Ru64": -0.01}, "work_function_eV": 5.29, "d_band_centres_from_the_fermi_level_eV": {"Ru64": -1.7}, "dipole_e_Å": -0.09}, {"state": "the arriving gas", "is": "a molecule of ZnC₄H₁₀", "lengths_Å": {"Zn69–C78": 1.93}, "bonded_neighbours_Å": {"Zn69": "C78 1.93, C71 1.93", "C78": "H82 1.10, H83 1.10, C77 1.53, Zn69 1.93"}, "bader_charges_e": {"Zn69": 0.78, "C78": -0.31}, "homo_lumo_gap_eV": {"r²SCAN+rVV10": 5.15}}, {"state": "the adsorbed complex", "is": "a minimum off the path, the lowest that was found with the gas whole, which may lie at another site", "energy_eV": -1.51, "lengths_Å": {"Zn69–C78": 1.95, "H75–Ru64": 1.95, "H79–Ru62": 2.01}, "bonded_neighbours_Å": {"Ru62": "H79 2.01, 9 Ru at 2.57 to 2.72", "Ru64": "H75 1.95, 9 Ru at 2.57 to 2.71", "Zn69": "C78 1.95, C71 1.98, Ru63 3.03", "H75": "C71 1.14, Ru64 1.95", "C78": "H82 1.09, H83 1.10, C77 1.52, Zn69 1.95", "H79": "C77 1.13, Ru62 2.01"}, "bader_charges_e": {"Ru62": 0.03, "Ru64": 0.05, "Zn69": 0.84, "H75": -0.08, "C78": -0.28, "H79": -0.09, "sum over the atoms from the gas": 0.14}, "work_function_eV": 4.65, "dipole_e_Å": 0.26, "other_bonds_since_the_reactants": "Ru62–H79, Ru63–Zn69 and Ru64–H75 formed"}, {"state": "the path's start", "is": "no minimum, but the point from which DFT's free relaxation began, as the potential's search placed it", "energy_eV": -0.61, "lengths_Å": {"Zn69–C78": 1.94, "Zn69–Ru64": 3.88, "C78–Ru64": 3.69}}, {"state": "the path's end", "is": "a minimum", "energy_eV": -2.12, "lengths_Å": {"Zn69–C78": 3.44, "Zn69–Ru64": 3.87, "C78–Ru64": 2.16}, "bonded_neighbours_Å": {"Ru64": "C78 2.16, 9 Ru at 2.59 to 2.72", "Zn69": "C71 1.95, Ru57 2.62, Ru61 2.64, Ru60 2.69", "C78": "H83 1.10, H82 1.10, C77 1.52, Ru64 2.16"}, "bader_charges_e": {"Ru64": 0.14, "Zn69": 0.57, "C78": -0.19, "sum over the atoms from the gas": 0.09}, "work_function_eV": 4.94, "dipole_e_Å": 0.11, "other_bonds_since_the_reactants": "Ru57–Zn69, Ru60–Zn69 and Ru61–Zn69 formed"}]}, "structures": {"about": "Positions in Å of the reacting groups and the atoms that hold them, with the vacuum along +z. The slab is periodic in its plane, so two bonded atoms may be printed a cell apart. The minima and saddles are r²SCAN+rVV10's.", "the path's start": "Ru57 1.43 10.08 12.38; Ru60 2.70 7.88 12.38; Ru61 3.97 10.08 12.38; Ru64 5.39 7.79 12.29; Zn69 4.49 8.50 16.00; C70 2.92 9.82 18.01; C71 3.31 9.94 16.53; H72 2.29 10.65 18.33; H73 2.37 8.90 18.22; H74 3.80 9.82 18.66; H75 3.84 10.89 16.36; H76 2.42 9.97 15.90; C77 6.13 6.55 17.29; C78 5.72 7.00 15.88; H79 5.27 6.22 17.88; H80 6.83 5.71 17.26; H81 6.61 7.35 17.85; H82 6.61 7.27 15.31; H83 5.25 6.17 15.34", "the path's end": "Ru57 1.40 10.09 12.37; Ru60 2.69 7.86 12.36; Ru61 3.98 10.09 12.37; Ru64 5.40 7.77 12.35; Zn69 2.67 9.41 14.56; C70 1.80 7.75 16.72; C71 2.54 9.06 16.47; H72 1.74 7.53 17.79; H73 0.78 7.77 16.34; H74 2.30 6.90 16.25; H75 3.56 9.03 16.87; H76 2.03 9.91 16.94; C77 6.26 8.42 15.35; C78 5.48 7.44 14.49; H79 5.88 9.44 15.27; H80 6.20 8.12 16.40; H81 7.33 8.44 15.09; H82 5.87 6.43 14.65; H83 4.43 7.41 14.80"}, "notes_on_the_results": {"doubts": ["In the adsorbed complex the molecule comes within 2.8 Å of its periodic image, so the values are those of a crowded layer."]}, "run_times": ["search for the step's paths with the learned potential PET-MAD and D3(BJ) (83 atoms): 2,020 s on 16 vCPUs (Intel Xeon).", "first guesses at the step's saddles with the learned potential PET-MAD and D3(BJ) (83 atoms): 415 s on 16 vCPUs (AMD EPYC).", "searches for saddles and their ends with a learned potential, and not DFT, 3 runs (83 atoms): 27 to 83 s each on one shared H100.", "turning groups about their bonds, with no energies: 2 s on 4 vCPUs (AMD EPYC).", "relaxations with a learned potential, and not DFT, 2 runs (83 atoms): 36 to 57 s each on one shared H100.", "checks of the proposed structures with the learned potential PET-MAD and D3(BJ), 2 runs (83 atoms): 16 to 201 s each on 8 vCPUs (AMD EPYC, Intel Xeon).", "r²SCAN+rVV10 relaxation in our DFT code, with the learned potential PET-MAD choosing the steps, 6 runs (68 to 83 atoms): 155 to 976 s each on 16 vCPUs (AMD EPYC, Intel Xeon, Intel Xeon 6975P-C).", "r²SCAN+rVV10 single point in our DFT code, with a search for lower electronic states, 8 runs (68 to 83 atoms): 914 to 2,985 s each on 16 vCPUs (AMD EPYC, Intel Xeon).", "r²SCAN+rVV10 relaxation of a molecule in our DFT code, with the learned potential PET-MAD choosing the steps (15 atoms): 30 s on 8 vCPUs (AMD EPYC).", "r²SCAN+rVV10 single point of a molecule in our DFT code, with a search for lower electronic states (15 atoms): 37 s on 8 vCPUs (AMD EPYC).", "r²SCAN+rVV10 search for saddles and their ends in our DFT code, with the learned potential PET-MAD choosing the steps (83 atoms): 3,106 s on 16 vCPUs (AMD EPYC 9755).", "search for the lowest product with the learned potential PET-MAD and D3(BJ) (83 atoms): 466 s on 16 vCPUs (AMD EPYC).", "rev-vdW-DF2 single point in our DFT code, with a search for lower electronic states, 2 runs (68 to 83 atoms): 278 to 1,039 s each on 16 vCPUs (AMD EPYC, Intel Xeon).", "RPBE single point in our DFT code, with a search for lower electronic states, 2 runs (68 to 83 atoms): 308 to 508 s each on 16 vCPUs (AMD EPYC, Intel Xeon).", "rev-vdW-DF2 single point of a molecule in our DFT code, with a search for lower electronic states (15 atoms): 21 s on 8 vCPUs (AMD EPYC).", "RPBE single point of a molecule in our DFT code, with a search for lower electronic states (15 atoms): 12 s on 8 vCPUs (AMD EPYC).", "rev-vdW-DF2 single points on 2 structures in our DFT code, with a search for lower electronic states (83 atoms): 986 s on 16 vCPUs (Intel Xeon).", "RPBE single points on 2 structures in our DFT code, with a search for lower electronic states (83 atoms): 663 s on 16 vCPUs (AMD EPYC).", "r²SCAN+rVV10 force constants by finite differences in our DFT code, 3 runs (68 to 83 atoms): 361 to 3,217 s each on 16 vCPUs (AMD EPYC, AMD EPYC 9755).", "r²SCAN+rVV10 force constants by finite differences in our DFT code (15 atoms): 469 s on 8 vCPUs (AMD EPYC)."]}